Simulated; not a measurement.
{"formula": "BiCu3Cr4O12", "space_group": "Im-3", "property": "Bader charges", "method": {"name": "r²SCAN+U (U = 3 eV on Cu and 1 eV on Cr), with Bader's analysis of the density", "program": "our DFT code", "known_error": "In our tests on over 100 crystals, our DFT code's and VASP's mean charges of an element differed by 0.01 e in the median, and by about 0.3 e at most, in perchlorates, where our DFT code's match a calculation with all the electrons."}, "notes": ["A Bader charge is not an oxidation state: in a salt it's usually smaller, and in an alloy it also counts how the atoms share the space.", "Our own script averages the atoms' charges, and gives any maximum of the density on a bond between two like atoms of a non-metal or metalloid to those atoms.", "Electrons between the atoms, as in an electride, count as an atom's unless the density has a maximum there.", "The values leave out spin–orbit coupling.", "The remaining notes are on the crystal's structure and ground state.", "r²SCAN+U can choose the wrong magnetic order, or give one to a crystal that really has none."], "caution": "The crystal's structure or ground state is in some doubt; see the notes after the results.", "values": {"mean_charges_e": {"Bi": 2.04, "Cu": 1.2, "Cr": 2.03, "O": -1.15}, "mean_basin_volumes_Å3": {"Bi": 14.3, "Cu": 9.4, "Cr": 6.9, "O": 10.4}}, "structure": {"cell": {"a": 7.305}, "sites": [["Bi", "2a", 0, 0, 0], ["Cu", "6b", 0, 0.5, 0.5], ["Cr", "8c", 0.25, 0.25, 0.25], ["O", "24g", 0, 0.1804, 0.3015]], "relaxed_in": "r²SCAN+U (U = 3 eV on Cu and 1 eV on Cr)", "starting_structure": "a calculated one from the Alexandria database"}, "ground_state": {"method": "r²SCAN+U", "program": "our DFT code", "energy_above_hull_meV_per_atom": 32, "magnetic_order": "ferrimagnetic"}, "notes_on_the_results": {"notes": ["The remaining notes are on the crystal's structure and ground state.", "The ground state's Fermi level lies about 0.9 eV below a gap of about 1.0 eV, with 3 holes between them for every 20 atoms.", "The crystal comes out as a metal with its U, which suits insulators: a U favours moments, and an order of charges or orbitals that would open a gap can be missed."]}, "run_times": {"this_property": ["Our DFT code, r²SCAN+U single point with Bader charges (20 atoms, 8×8×8 k-mesh, spin-polarised): 28 s on 16 vCPUs (AMD EPYC)."]}}